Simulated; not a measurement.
{"step": "cyclo[CH(SiI3)CHCHCHCH]* → cyclo[CH(SiI2)CHCHCHCH]* + I*", "face": "NbSi₂(10-12)", "about": "Part of a network of reactions for the thermal atomic layer deposition of NbSi2 on itself. The slab was cut from the crystal at rev-vdW-DF2's lattice (a = 4.810, c = 6.607 Å), and is 7.6 Å thick, with its lowest 52% of atoms held and Si outermost. In rev-vdW-DF2 it had the lowest surface energy, by only 1 to 3%, of 24 endings of 6 low-index faces that aren't polar, each in its smallest cell, at chemical potentials midway between those of the film's equilibria with its two neighbouring solids. In rev-vdW-DF2's tests of this slab with Cl, CO and an adatom, a finer k-mesh than the energies' moved an energy of adsorption by up to 0.006 eV (0.5%), a wider cell (where the site was the same) by 0.01 eV (1.0%), and more held layers by 0.03 eV (2.5%), where the percentages are of those energies' mean size.", "method": "Plane-wave PAW DFT in our DFT code. rev-vdW-DF2 made the structures and vibrations, from starts that learned potentials proposed, and r²SCAN+rVV10, optB88-vdW and RPBE are single points on those structures. optB88-vdW is close kin to rev-vdW-DF2, so their agreement shows little, and RPBE has no dispersion, so it binds large fragments too weakly. A star marks what is adsorbed. Each fragment is alone in its cell on a clean face, where a film that grows is crowded and rough. Energies are electronic, with no zero-point energy unless they say so. The slab is Nb27Si60, with its lowest 45 atoms held, in a cell of 1.53 nm² by 27.5 Å, with a dipole correction. Its k-mesh is 2×2 shifted for structures and 3×3 shifted for energies, which are extrapolated from a Gaussian smearing of 0.2 eV. Each energy had a search for lower electronic states. rev-vdW-DF2's also tested for a magnet, and the other methods have spin only where it found one. Wavenumbers are with the slab held still, so by the reduced mass the stretch of a bond to one of its atoms is too low, by up to about half where that atom is much the lighter. Reactants and products are each at their lowest found, and apart, from runs that aren't among those timed here. For a metal complex that any cycle doses, a whole silane, H2, O2, O3 and N2O, that is only among the forms in which it lands from the gas. Free molecules and solids were relaxed in rev-vdW-DF2 too, in cells and meshes of their own, and each method has one cutoff for them and the slab. Atoms count as bonded within 1.22 times the sum of their covalent radii plus 0.1 Å, and hollows of different stacking aren't told apart.", "search": "The learned potential PET-MAD began 18 scans and 40 guesses with the bonds half made, and refined the lowest, which it also tried at 24 other places. Another learned potential climbed from 32 copies of the lowest tops. DFT tried 2 of the lowest paths, and a lower one may exist. Moves between sites and conformers are taken to be faster than the step. One calculator jumped between all these structures, which is the likely cause of any warning on its trajectory's energy.", "known_errors": ["Against 15 barriers of small molecules on Ru, Rh, Ir and NiAl, derived from measurements (three are those of functionals that match molecular beams, one of them RPBE), the mean absolute error was 0.41 eV (46% of the mean size) in rev-vdW-DF2, 0.50 (55%) in r²SCAN+rVV10, 0.35 (39%) in optB88-vdW and 0.16 (18%) in RPBE. On average rev-vdW-DF2 put the 7 from the gas 0.56 eV (77%) too low, the 5 splittings on the surface 0.29 eV (31%) too low and the 3 recombinations 0.28 eV (22%) too high. In rev-vdW-DF2, 29 differences between them of over 0.2 eV (0.87 on average) were 58% off, and 86% had the right sign. So rev-vdW-DF2 missed our pass mark (0.2 eV and 25%, with differences under 50% off and 85% right in sign). RPBE met it. Trends between faces are barely tested. No measured case had a halogen, a precursor or a large ligand, or was on Mo or a silicide.", "A random 162 steps were searched again on PET-MAD alone, about three times as hard and from another seed. In rev-vdW-DF2 its top was over 0.1 eV lower (about 14% of a typical barrier) in 24, and that much higher in 11. Only 10 of the lower ones were converged saddles that lead to the products, and those were at most 0.5 eV lower.", "As a test of the program alone, VASP made r²SCAN+rVV10 single points on the same structures for 1099 steps of smaller fragments without spin. Its barriers differed from our DFT code's by a mean 0.004 eV (0.6% of their mean size), and by at most 0.03."], "outcome": "The top is a saddle that was converged on DFT's forces, with a negative curvature along its mode. DFT relaxations from its two sides gave the structures before and after it. Those could stop at 0.05 eV/Å, so either may be a shelf and no true minimum.", "top_above_the_reactants_eV": {"rev-vdW-DF2": 0.56, "r²SCAN+rVV10": 0.75, "optB88-vdW": 0.43, "RPBE": 0.62, "range": "0.32 eV, 54% of their mean size (0.32 eV without RPBE)"}, "top_above_the_free_molecule_eV": {"rev-vdW-DF2": -1.03, "r²SCAN+rVV10": -0.98, "optB88-vdW": -1.09, "RPBE": 0.94, "range": "2.03 eV, 201% of their mean size (0.11 eV without RPBE)", "signs": "differ, but only by RPBE's"}, "reaction_energy_eV": {"rev-vdW-DF2": -1.77, "r²SCAN+rVV10": -1.72, "optB88-vdW": -1.56, "RPBE": -1.25, "range": "0.52 eV, 33% of their mean size (0.21 eV without RPBE)", "signs": "agree"}, "rates": {"about": "By transition-state theory, at kT/h over the highest in free energy of the top and the two sides, with no tunnelling, diffusion or count of equivalent paths. Where two fragments meet, a constant is per site, and is to be multiplied by both coverages. The adsorbate's atoms vibrate harmonically on a rigid slab, with imaginary modes and those under 50 cm⁻¹ raised to that, which understates the entropy of what is loosely bound.", "°C": [200, 300, 400], "forward": {"rev-vdW-DF2_zero_point_change_to_the_top_eV": -0.02, "rev-vdW-DF2_prefactor_over_the_top_at_300_°C_per_s": "8.8e+12", "log10_rate_constant_per_s": {"rev-vdW-DF2": [7.2, 8.2, 9.0], "r²SCAN+rVV10": [5.2, 6.6, 7.6], "optB88-vdW": [8.6, 9.4, 10.0], "RPBE": [6.5, 7.7, 8.5], "range": [3.4, 2.8, 2.4], "range_without_RPBE": [3.4, 2.8, 2.4]}}, "backward": {"rev-vdW-DF2_zero_point_change_to_the_top_eV": -0.01, "rev-vdW-DF2_prefactor_over_the_top_at_300_°C_per_s": "6.2e+12", "log10_rate_constant_per_s": {"rev-vdW-DF2": [-11.9, -7.6, -4.6], "r²SCAN+rVV10": [-13.3, -8.8, -5.6], "optB88-vdW": [-8.3, -4.6, -2.0], "RPBE": [-7.1, -3.6, -1.2], "range": [6.2, 5.2, 4.4], "range_without_RPBE": [5.0, 4.2, 3.6]}}, "from_the_gas": {"about": "Of an ideal gas that is trapped at every collision, and then either leaves or takes this step, on 15 sites a nm².", "collisions_per_site_and_s_at_10_Pa": [3700.0, 3400.0, 3100.0], "log10_chance_per_collision": {"rev-vdW-DF2": [0.0, 0.0, -0.1], "r²SCAN+rVV10": [0.0, 0.0, -0.3], "optB88-vdW": [0.0, 0.0, 0.0], "RPBE": [-17.5, -15.6, -14.3], "range": [17.5, 15.6, 14.3], "range_without_RPBE": [0.0, 0.0, 0.3]}}}, "in_rev-vdW-DF2": {"apart": {"cyclo[CH(SiI3)CHCHCHCH]*": "I to 1 Nb; C to 1 Si (×2); C to 1 Nb (×2)", "I*": "I to 1 Nb and 1 Si", "cyclo[CH(SiI2)CHCHCHCH]*": "I to 1 Nb and 1 Si (×2); Si to 2 Nb and 2 Si; C to 1 Si (×2); C to 1 Nb"}, "along_the_path": {"before": {"eV_against_the_top_on_the_structures_mesh": -0.07, "parting_Si2–I3_Å": 2.64, "bonded": "I to 1 Nb and 1 Si; I to 1 Nb; C to 1 Si (×2)"}, "top": {"eV_against_the_top_on_the_structures_mesh": 0.0, "parting_Si2–I3_Å": 3.04, "bonded": "I to 1 Nb and 1 Si; I to 1 Nb; C to 1 Si (×2)"}, "after": {"eV_against_the_top_on_the_structures_mesh": -0.05, "parting_Si2–I3_Å": 3.5, "bonded": "I to 1 Nb and 1 Si; I to 1 Nb; C to 1 Si (×2)"}}, "at_the_top": {"bonds_to_the_slab_Å": {"I1–Nb(s)": [3.03], "I1–Si(s)": [3.07], "I3–Nb(s)": [2.9], "C7–Si(s)": [2.0], "C13–Si(s)": [1.99]}, "own_bonds_Å": {"I1–Si2": 2.78, "Si2–I3": 3.04, "Si2–I4": 2.52, "Si2–C5": 1.93, "C5–C7": 1.54, "C7–C9": 1.48, "C9–C11": 1.35, "C5–C13": 1.55, "C11–C13": 1.48}, "bader_charge_e": -1.46, "bader_charges_e": {"I1": -0.34, "Si2": 1.21, "I3": -0.36, "I4": -0.41, "C5": -0.61, "C7": -0.5, "C9": -0.04, "C11": -0.04, "C13": -0.53}, "work_function_eV": {"clean": 4.98, "with_it": 4.83}, "d_band_centre_of_the_bonded_atoms_when_clean_eV": 0.64, "largest_move_of_a_slab_atom_Å": 1.39, "wavenumbers_cm-1": "18i 19 28 32 43 53 64 78 92 112 151 193 202 262 278 317 332 474 610 662 721 749 777 863 886 908 958 982 1016 1044 1088 1124 1165 1202 1232 1322 1529 2735 2944 2980 3094 3113", "structure_Å": "I1 0.00 0.00 2.28; Si2 2.62 -0.08 3.21; I3 4.15 2.24 1.99; I4 2.85 -1.16 5.47; C5 3.11 -1.44 1.93; H6 2.95 -0.81 1.02; C7 4.51 -2.06 1.94; H8 5.31 -1.48 2.42; C9 4.30 -3.45 2.43; H10 5.12 -4.11 2.72; C11 2.99 -3.79 2.36; H12 2.59 -4.77 2.61; C13 2.15 -2.66 1.93; H14 1.23 -2.53 2.53; Nb(s) -0.10 -0.67 -0.67; Si(s) 0.79 1.83 -0.05; Nb(s) 3.14 2.84 -0.67; Si(s) 4.98 -2.30 0.00; Si(s) 1.51 -2.78 0.05"}}, "notes": ["cyclo[CH(SiI3)CHCHCHCH]* is taken as it lands from the gas, with no full bond from its Si to the slab. A form with one may be much lower, and may be the one in which it lands on another face.", "In RPBE the reactant lies above the free molecule at this structure, so that method's rates here mean little."], "doubts": ["Some of these results are doubtful; see the notes after them."], "notes_on_the_results": {"doubts": ["cyclo[CH(SiI2)CHCHCHCH]* is 0.14 eV higher in rev-vdW-DF2 in the lowest pose found with no bond past the usual limit.", "The top moves an atom of the slab by 1.39 Å, so it doesn't simply lie on the face as that was cut."]}, "run_times": ["a search for a fragment's poses with the learned potential PET-MAD (101 atoms): 1,982 s on 16 vCPUs (Intel Xeon).", "a search for a step's saddles with the learned potential PET-MAD (101 atoms): 1,219 s on 16 vCPUs (AMD EPYC).", "rev-vdW-DF2 search for a saddle and its ends in our DFT code, with the learned potential PET-MAD choosing the steps, 2 runs (101 atoms): 261 to 2,745 s each on 16 vCPUs (AMD EPYC).", "rev-vdW-DF2 relaxation of a slab in our DFT code (87 atoms): 33 s on 16 vCPUs (AMD EPYC).", "rev-vdW-DF2 single point on a slab in our DFT code, with a search for lower electronic states, 3 runs (87 to 101 atoms): 26 to 490 s each on 16 vCPUs (AMD EPYC, Intel Xeon).", "r²SCAN+rVV10 single point on a slab in our DFT code, with a search for lower electronic states, 2 runs (87 to 101 atoms): 167 to 193 s each on 16 vCPUs (AMD EPYC).", "optB88-vdW single point on a slab in our DFT code, with a search for lower electronic states, 2 runs (87 to 101 atoms): 63 s each on 16 vCPUs (AMD EPYC).", "RPBE single point on a slab in our DFT code, with a search for lower electronic states, 2 runs (87 to 101 atoms): 49 to 54 s each on 16 vCPUs (AMD EPYC).", "searches for saddles and their ends with a learned potential, and not DFT (101 atoms): 23 s on one shared H100.", "rev-vdW-DF2 force constants of an adsorbate by finite differences in our DFT code, 3 runs (101 atoms): 365 to 669 s each on 16 vCPUs (AMD EPYC)."]}